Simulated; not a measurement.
{"formula": "Nb2Ru3Ir3", "space_group": "Pmmm", "property": "Bader charges", "method": {"name": "r²SCAN, with Bader's analysis of the density", "program": "our DFT code", "known_error": "In our tests on over 100 crystals, our DFT code's and VASP's mean charges of an element differed by 0.01 e in the median, and by about 0.3 e at most, in perchlorates, where our DFT code's match a calculation with all the electrons."}, "notes": ["Sites are numbered by element in the order of the structure's list, and are given only where an element's atoms differ by 0.05 e or more.", "A Bader charge is not an oxidation state: in a salt it's usually smaller, and in an alloy it also counts how the atoms share the space.", "Our own script averages the atoms' charges, and gives any maximum of the density on a bond between two like atoms of a non-metal or metalloid to those atoms.", "Electrons between the atoms, as in an electride, count as an atom's unless the density has a maximum there.", "The values leave out spin–orbit coupling."], "values": {"mean_charges_e": {"Nb": 1.52, "Ru": -0.23, "Ir": -0.78}, "charges_of_unlike_sites_e": {"Ru1": -0.28, "Ru2": -0.13, "Ru3": -0.29, "Ir1": -0.71, "Ir2": -0.82}, "mean_basin_volumes_Å3": {"Nb": 11.4, "Ru": 14.6, "Ir": 16.9}}, "structure": {"cell": {"a": 3.886, "b": 3.886, "c": 7.761}, "sites": [["Nb", "2q", 0, 0, 0.2479], ["Ru", "1b", 0.5, 0, 0], ["Ru", "1d", 0.5, 0, 0.5], ["Ru", "1e", 0, 0.5, 0], ["Ir", "1g", 0, 0.5, 0.5], ["Ir", "2t", 0.5, 0.5, 0.2502]], "relaxed_in": "r²SCAN", "starting_structure": "a calculated one from the Alexandria database"}, "ground_state": {"method": "r²SCAN", "program": "our DFT code", "energy_above_hull_meV_per_atom": 4, "magnetic_order": "none"}, "run_times": {"this_property": ["Our DFT code, r²SCAN single point with Bader charges (8 atoms, 800 k-points): 37 s on 4 vCPUs (AMD EPYC)."]}}